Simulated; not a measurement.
{"formula": "MgCd2ZnSe4", "space_group": "I-4", "property": "point defect", "of": {"defect": "Mg on Zn's site"}, "method": {"name": "DD-RSH-CAM supercell at one k-point, with the atoms held where r²SCAN+rVV10 left them after a search in PBEsol, and corrected for its size", "program": "VASP 6.6.1, with our DFT code for the band gap and the permittivities, and pydefect 0.10.1 for the correction", "known_error": "This sort of defect wasn't checked systematically, but donors' levels deeper than 0.1 eV were 0.4 eV from measured ones on average, and anion vacancies' 0.2 eV."}, "notes": ["Charges from +2 to −2 were calculated, in a supercell of 48 atoms whose images lie 11.1 Å apart. There, at one mean-value k-point, away from Γ, VASP relaxed 13 defect structures with PBEsol, and then, with r²SCAN+rVV10, the best at each charge that the defect held. A relaxation stops, often at its first step in the second functional, once it is predicted to gain under 4 meV more in the first or 8 meV in the second, and that gain is counted. One that runs out of steps may have up to 50 meV left. The size correction (after Kumagai and Oba) uses a static permittivity of 8.8.", "An electron that might trap itself beside it wasn't sought. Only the nearest neighbours are listed, so longer bonds may be left out.", "The remaining notes are on the crystal's structure and ground state.", "The gap in r²SCAN+rVV10 is typically 20 to 30% too narrow, by our tests."], "caution": "Some of these results are doubtful; see the notes after them.", "values": {"host_band_gap_eV": 2.85, "stable_charges": [0], "transition_levels": []}, "structure": {"cell": {"a": 5.946, "c": 11.843}, "sites": [["Mg", "2a", 0, 0, 0], ["Cd", "2b", 0, 0, 0.5], ["Cd", "2c", 0, 0.5, 0.25], ["Zn", "2d", 0, 0.5, 0.75], ["Se", "8g", 0.2299, 0.2579, 0.8716]], "relaxed_in": "r²SCAN+rVV10", "starting_structure": "a calculated one from the Open Quantum Materials Database"}, "ground_state": {"method": "r²SCAN+rVV10", "program": "our DFT code", "energy_above_hull_meV_per_atom": 12, "magnetic_order": "none"}, "notes_on_the_results": {"notes": ["VASP then ran DD-RSH-CAM on two of the defect's structures and on the perfect cell, with the atoms held. Those are the states that were stable in r²SCAN or might become so, and the hybrid hasn't tested any other charge. The valence-band top is the perfect cell's highest level, moved by r²SCAN's step from its k-point to the true top, and the gap of 2.9 eV is DD-RSH-CAM's by our DFT code. DD-RSH-CAM's share of exact exchange falls from 100% at short range to 17% at long range, which is the inverse of the crystal's electronic permittivity, and is half way between at 0.4 Å.", "The defect is neutral at every Fermi level, with no level found in the gap. No positive state was found to be stable in the gap (though the crossing (+2/0) lies only 0.02 eV inside the valence band). No negative state was found to be stable in the gap.", "Counting from the valence-band top, the study from r²SCAN+rVV10's energies, in HSE06's gap of 2.2 eV, has no level in the gap.", "At a charge of 0, it has 4 Se at 2.55 Å, where Zn had 4 Se at 2.45 Å.", "At a charge of +2, DD-RSH-CAM leaves a force of 0.7 eV/Å, net of any in the perfect cell, on an atom of a localised state that misses being stable by 0.03 eV, so that state might gain up to some tenths of an eV by relaxing."]}, "run_times": {"this_property": ["Our DFT code, r²SCAN DFPT permittivity and Born charges with their ground state (8 atoms, 75 k-points, further k-points of its own for the field's response): 2.8 min on 4 vCPUs (Intel Xeon Platinum 8375C).", "Our DFT code, RPA@r²SCAN dielectric matrix at one q-point with its ground state (8 atoms, 4 k-points, 873 empty bands, 150 eV screening cutoff): 25 s on 16 vCPUs (AMD EPYC).", "Our DFT code, DD-RSH-CAM single point (8 atoms, 4×4×4 k-mesh): 55 s on 16 vCPUs (AMD EPYC).", "Our DFT code, r²SCAN single point, 2 runs (8 atoms): 6 s (4×4×4 k-mesh) and 14 s (200 k-points) on 4 vCPUs.", "Our DFT code, r²SCAN single point with band energies, 3 runs (8 atoms): from 11 s (4×4×4 k-mesh, bands at 62 k-points) to 14 s (5×5×5 k-mesh, bands at 4 k-points) on 4 vCPUs, summing to 39 s.", "Our DFT code, HSE06 single point (8 atoms, 4×4×4 k-mesh): 39 s on 16 vCPUs (AMD EPYC).", "Our DFT code, r²SCAN DFPT Γ-point phonons, permittivity and Born charges with their ground state (8 atoms, 75 k-points, further k-points of its own for the field's response): 43 s on 16 vCPUs (AMD EPYC).", "pydefect, finite-size charge corrections, 16 runs: 2 to 3 s each on 4 vCPUs, summing to 35 s.", "Its runs, timed or not, include those on the perfect crystal, and the semilocal search for the defect's structures."]}}